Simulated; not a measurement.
{"formula": "K4Tb3ErS8", "space_group": "R-3m", "property": "effective masses", "method": {"name": "r²SCAN+rVV10 without spin–orbit coupling or phonons, as the bare bands' conductivity masses, averaged over each edge's carriers at 300 K", "program": "Our DFT code and BoltzTraP2 26.3.1", "known_error": "We have no test with 4f electrons in the core, and in our tests against HSE06 with spin–orbit coupling, r²SCAN's mean masses were 8% off for the electrons of 12 semiconductors and 13% off for the holes of nine, which were mostly too light."}, "notes": ["A carrier's mass is the harmonic mean over directions.", "The distance to the next band is the least at one k-point, among the states within 0.1 eV of the edge.", "Real 4f levels, which are left out, can lie within the gap, and then take the place of a band edge.", "Spin–orbit coupling splits a degenerate valence top, and can make the holes' density-of-states mass lighter.", "The calculated cell is nearly 4 copies of a smaller one. That folds the bands, so the next band can be the same one, brought from another wavevector.", "The remaining notes are on the crystal's structure and ground state.", "Tb and Er are calculated as trivalent, with their 4f electrons held in the core, so those moments and levels are left out. Their PAW files are pslibrary's, regenerated with an added f projector that was set by agreement with VASP.", "The gap in r²SCAN+rVV10 is usually too narrow, but the 4f levels that are left out, above all Pr's and Tb's, can really lie inside a wide gap, and make the real one narrower still."], "values": {"electron_mass_mₑ": 0.59, "electron_masses_by_direction_mₑ": {"in the ab plane": 0.53, "along c": 0.75}, "electron_density_of_states_mass_mₑ": 1.1, "effective_density_of_conduction_states_at_300_K_per_cm3": 2.9e+19, "distance_to_the_next_conduction_band_eV": 0.01, "hole_mass_mₑ": 0.84, "hole_masses_by_direction_mₑ": {"in the ab plane": 0.61, "along c": 3.6}, "hole_density_of_states_mass_mₑ": 1.7, "effective_density_of_valence_states_at_300_K_per_cm3": 5.4e+19, "distance_to_the_next_valence_band_eV": 0.0}, "structure": {"cell": {"a": 8.046, "c": 21.801}, "sites": [["K", "3a", 0, 0, 0], ["K", "9e", 0.5, 0, 0], ["Tb", "9d", 0.5, 0, 0.5], ["Er", "3b", 0, 0, 0.5], ["S", "6c", 0, 0, 0.2352], ["S", "18h", 0.1651, 0.8349, 0.568]], "relaxed_in": "r²SCAN+rVV10", "starting_structure": "a calculated one from the Alexandria database"}, "ground_state": {"method": "r²SCAN+rVV10", "program": "our DFT code", "energy_above_hull_meV_per_atom": 1, "magnetic_order_without_4f_moments": "none"}, "notes_on_the_results": {"notes": ["Two bands meet at the valence top, to within 5 meV."]}, "run_times": {"this_property": ["Our DFT code, r²SCAN+rVV10 single point with band energies, 6 runs (16 atoms, 3×3×3 k-mesh): from 9 s (bands at 19 k-points) to 29 s (bands at 205 k-points) on 16 vCPUs (Intel Xeon), summing to 2.1 min.", "BoltzTraP2, band interpolation and Boltzmann transport (16 atoms, 7 bands, 518 irreducible k-points): 9 s on 4 vCPUs (Intel Xeon).", "Together these used 34 vCPU-minutes."]}}